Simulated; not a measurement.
{"formula": "MnMo2Se4S2", "space_group": "Cc", "property": "effective masses", "method": {"name": "r²SCAN+rVV10 without spin–orbit coupling or phonons, as the bare bands' conductivity masses, averaged over each edge's carriers at 300 K", "program": "The DFT code and BoltzTraP2 26.3.1"}, "notes": ["The layers lie in the bc plane.", "A carrier's mass is the harmonic mean over directions.", "The distance to the next band is the least at one k-point, among the states within 0.1 eV of the edge.", "The moments are held in their order, which a real crystal may have lost at 300 K. Another order, even of nearly the same energy, can halve or double a heavy mass.", "The remaining notes are on the crystal's structure and ground state.", "Without a U, the gap in r²SCAN+rVV10 of a compound with moments on an open d shell can be several times too narrow.", "r²SCAN+rVV10 can choose the wrong magnetic order, or give one to a crystal that really has none."], "caution": "Some of these results are doubtful; see the notes after them.", "values": {"electron_mass_mₑ": 3.2, "electron_masses_by_direction_mₑ": {"along b": 2.2, "along c": 2.6, "normal to the bc plane": 11}, "electron_mass_within_layers_mₑ": 2.4, "electron_density_of_states_mass_mₑ": 5.1, "effective_density_of_conduction_states_at_300_K_per_cm3": 2.9e+20, "distance_to_the_next_conduction_band_of_its_spin_eV": 0.0, "hole_mass_mₑ": 0.85, "hole_masses_by_direction_mₑ": {"normal to the bc plane": 0.79, "along c": 0.86, "along b": 0.92}, "hole_mass_within_layers_mₑ": 0.89, "hole_density_of_states_mass_mₑ": 0.85, "effective_density_of_valence_states_at_300_K_per_cm3": 2e+19, "distance_to_the_next_valence_band_of_its_spin_eV": 0.11}, "structure": {"cell": {"a": 37.712, "b": 3.29, "c": 5.715, "beta": 92.87}, "sites": [["Mn", "4a", 0, 0.2396, 0], ["Mo", "4a", 0.1623, 0.2501, 0.3881], ["Mo", "4a", 0.3363, 0.2499, 0.7791], ["Se", "4a", 0.1182, 0.2499, 0.7066], ["Se", "4a", 0.2064, 0.2499, 0.7358], ["Se", "4a", 0.2922, 0.25, 0.4314], ["Se", "4a", 0.3804, 0.2501, 0.4606], ["S", "4a", 0.0366, 0.2559, 0.3462], ["S", "4a", 0.4633, 0.2438, 0.822]], "relaxed_in": "r²SCAN+rVV10", "starting_structure": "a calculated one from the Alexandria database"}, "ground_state": {"method": "r²SCAN+rVV10", "program": "dft", "energy_above_hull_meV_per_atom": 96, "magnetic_order": "antiferromagnetic", "kind_of_order_is_decided_in_this_method": false}, "notes_on_the_results": {"notes": ["The gap of these bands, 0.32 eV, is well under HSE06's, 0.56, but HSE06 can overstate the gaps of such compounds, so either may be the nearer.", "The real crystal may be a metal, without these band edges.", "The magnetic cell is twice as large as the crystal's primitive cell. That folds the bands, so the next band can be the same one, brought from another wavevector.", "The remaining notes are on the crystal's structure and ground state.", "The crystal's relaxation began in space group P3m1 with 9 atoms in the primitive cell, and didn't keep that symmetry.", "The magnetic order is undecided, since the states that were compared may fill their orbitals differently."], "on_the_method": {"known_error": "We have no test on magnets or on bands as narrow as its electrons', whose masses depend strongly on the functional, and whose real carriers often hop as small polarons."}}, "run_times": {"this_property": ["r²SCAN+rVV10 single point with band energies, 9 runs (36 atoms, 60 k-points, spin-polarised): from 85 s (bands at 1 k-point) to 11 min (bands at 282 k-points) on 16 vCPUs (AMD EPYC), summing to 58 min.", "BoltzTraP2, band interpolation and Boltzmann transport (36 atoms, 16 bands, 760 irreducible k-points): 29 s on 4 vCPUs (AMD EPYC).", "Together these used 16 vCPU-hours."]}}